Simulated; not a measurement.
{"series": "A molecule breaks one of a surface atom's bonds (the etchant: H₂O; the surface: α-cristobalite SiO₂(101) with 4.9 NH₂ per nm²; the site: 1; the bond: to *O (a back bond); the atom's end groups: (OH); the atom's bonds to the solid: 3)", "what_changes": "the proton's relay", "about": "These values are gathered from the members' own records, and the series may have further members that aren't given here. A pair of members is compared in the methods that have both. The methods disagree on it if two put it in opposite orders, each by more than any stated margin, and it's otherwise too close to tell if one is within that margin. Signs are counted likewise. A percentage is null where the mean size is within the margin. Agreement between methods doesn't show that they're right.", "quantities": [{"quantity": "the barrier from the lowest earlier minimum on the surface to the saddle, in eV", "methods_and_checks": ["Plane-wave PAW DFT on slabs in VASP 6.6.1, with no zero-point terms. A learned potential proposed the structures, r²SCAN+rVV10 converged them, and any other method is a single point on those. Where 17 saddles from the same search were set against experiments, mostly for small molecules on silicon and metals, r²SCAN+rVV10's energy from the gas was off by 0.38 eV on average (70% of their mean size), and too low in 16. Against seven measured activation energies of eliminations from silanes, halodisilanes and germanes in the gas, r²SCAN+rVV10 with zero-point terms was off by 0.18 eV on average (8%), and missed our mark on the changes between like reactions (0.28 eV off, or about 100% of their mean size). On those molecules ωB97M-V (7%) and CCSD(T) (5%) met our marks. The highest step of one atom's removal didn't predict the measured activation energies of eight whole etches of Si and SiO₂, and missed our mark. Three of those, all by halogens or their atoms, had a stage for which no path to a stable product was found, and the other five were off by 0.8 eV on average (about 80%). These checks, and any counts of repeated searches, are from calculations in our DFT code, another code. The quickest 26 of 28 steps that were searched afresh in both codes had the same sort of outcome, though in one a search found only a part of the path. Their r²SCAN+rVV10 barriers and other energies differed by a mean 0.018 eV (under 2%), and by at most 0.05 eV but for two reaction energies (0.13 and 0.28 eV), whose searches probably found different products. The other 2 weren't compared. RPBE has no dispersion term, so can put a state that dispersion binds, as it does a large adsorbed molecule, far too high. The methods' agreement is therefore also counted without it. A value “on a cluster” is a hybrid's on the slab, corrected to the named method on a cluster that is cut from it, and so isn't independent of that hybrid's."], "members": [{"member": "H₂O", "note": "Its own record lists a doubt.", "r²SCAN+rVV10": 1.63, "CCSD(T) on a cluster": 1.94, "HSE06-D3(BJ)": 1.81, "rev-vdW-DF2": 1.58, "RPBE": 2.12, "ωB97M-V on a cluster": 1.84}, {"member": "a group of the surface", "note": "Its own record lists a doubt.", "r²SCAN+rVV10": 1.72, "CCSD(T) on a cluster": 1.92, "HSE06-D3(BJ)": 1.84, "rev-vdW-DF2": 1.7, "RPBE": 2.03, "ωB97M-V on a cluster": 1.84}, {"member": "none", "note": "Its own record lists a doubt.", "r²SCAN+rVV10": 1.73, "CCSD(T) on a cluster": 1.96, "HSE06-D3(BJ)": 1.84, "rev-vdW-DF2": 1.63, "RPBE": 1.92, "ωB97M-V on a cluster": 1.85}], "agreement": {"margin": 0.03, "all methods but CCSD(T) on a cluster and RPBE and ωB97M-V on a cluster": {"on_each_member's_sign": {"agree": 3, "disagree": 0}, "on_each_pair's_order": {"agree": 0, "disagree": 0, "too_close_to_tell": 3}}, "all methods": {"on_each_member's_sign": {"agree": 3, "disagree": 0}, "on_each_pair's_order": {"agree": 0, "disagree": 3}}, "HSE06-D3(BJ) against r²SCAN+rVV10": {"on_each_member's_sign": {"agree": 3, "disagree": 0}, "on_each_pair's_order": {"agree": 0, "disagree": 0, "too_close_to_tell": 3}, "mean_difference": 0.137, "mean_absolute_difference_as_percent_of_the_mean_size": 8.1, "mean_absolute_difference_in_changes_between_members_as_percent_of_their_mean_size": 70.0}, "rev-vdW-DF2 against r²SCAN+rVV10": {"on_each_member's_sign": {"agree": 3, "disagree": 0}, "on_each_pair's_order": {"agree": 2, "disagree": 0, "too_close_to_tell": 1}, "mean_difference": -0.0567, "mean_absolute_difference_as_percent_of_the_mean_size": 3.3, "mean_absolute_difference_in_changes_between_members_as_percent_of_their_mean_size": 80.0}, "CCSD(T) on a cluster against r²SCAN+rVV10": {"on_each_member's_sign": {"agree": 3, "disagree": 0}, "on_each_pair's_order": {"agree": 0, "disagree": 0, "too_close_to_tell": 3}, "mean_difference": 0.247, "mean_absolute_difference_as_percent_of_the_mean_size": 14.6, "mean_absolute_difference_in_changes_between_members_as_percent_of_their_mean_size": 110.0}, "RPBE against r²SCAN+rVV10": {"on_each_member's_sign": {"agree": 3, "disagree": 0}, "on_each_pair's_order": {"agree": 0, "disagree": 2, "too_close_to_tell": 1}, "mean_difference": 0.33, "mean_absolute_difference_as_percent_of_the_mean_size": 19.5, "mean_absolute_difference_in_changes_between_members_as_percent_of_their_mean_size": 300.0}, "ωB97M-V on a cluster against r²SCAN+rVV10": {"on_each_member's_sign": {"agree": 3, "disagree": 0}, "on_each_pair's_order": {"agree": 0, "disagree": 0, "too_close_to_tell": 3}, "mean_difference": 0.15, "mean_absolute_difference_as_percent_of_the_mean_size": 8.9, "mean_absolute_difference_in_changes_between_members_as_percent_of_their_mean_size": 90.0}}}, {"quantity": "the largest rise on the whole way from the reactants to the products, any desorption included, in eV", "methods_and_checks": ["Plane-wave PAW DFT on slabs in VASP 6.6.1, with no zero-point terms. A learned potential proposed the structures, r²SCAN+rVV10 converged them, and any other method is a single point on those. Where 17 saddles from the same search were set against experiments, mostly for small molecules on silicon and metals, r²SCAN+rVV10's energy from the gas was off by 0.38 eV on average (70% of their mean size), and too low in 16. Against seven measured activation energies of eliminations from silanes, halodisilanes and germanes in the gas, r²SCAN+rVV10 with zero-point terms was off by 0.18 eV on average (8%), and missed our mark on the changes between like reactions (0.28 eV off, or about 100% of their mean size). On those molecules ωB97M-V (7%) and CCSD(T) (5%) met our marks. The highest step of one atom's removal didn't predict the measured activation energies of eight whole etches of Si and SiO₂, and missed our mark. Three of those, all by halogens or their atoms, had a stage for which no path to a stable product was found, and the other five were off by 0.8 eV on average (about 80%). These checks, and any counts of repeated searches, are from calculations in our DFT code, another code. The quickest 26 of 28 steps that were searched afresh in both codes had the same sort of outcome, though in one a search found only a part of the path. Their r²SCAN+rVV10 barriers and other energies differed by a mean 0.018 eV (under 2%), and by at most 0.05 eV but for two reaction energies (0.13 and 0.28 eV), whose searches probably found different products. The other 2 weren't compared. RPBE has no dispersion term, so can put a state that dispersion binds, as it does a large adsorbed molecule, far too high. The methods' agreement is therefore also counted without it. A value “on a cluster” is a hybrid's on the slab, corrected to the named method on a cluster that is cut from it, and so isn't independent of that hybrid's."], "members": [{"member": "H₂O", "note": "Its own record lists a doubt. It includes the relay's own desorption. In r²SCAN+rVV10 its surface after the step lies 0.61 eV above the lowest product found, so a better way to the gas may need up to that much less.", "r²SCAN+rVV10": 1.71, "CCSD(T) on a cluster": 1.94, "HSE06-D3(BJ)": 1.81, "rev-vdW-DF2": 1.68, "RPBE": 2.12, "ωB97M-V on a cluster": 1.84}, {"member": "a group of the surface", "note": "Its own record lists a doubt.", "r²SCAN+rVV10": 1.72, "CCSD(T) on a cluster": 1.92, "HSE06-D3(BJ)": 1.84, "rev-vdW-DF2": 1.7, "RPBE": 2.03, "ωB97M-V on a cluster": 1.84}, {"member": "none", "note": "Its own record lists a doubt.", "r²SCAN+rVV10": 1.73, "CCSD(T) on a cluster": 1.96, "HSE06-D3(BJ)": 1.84, "rev-vdW-DF2": 1.63, "RPBE": 1.92, "ωB97M-V on a cluster": 1.85}], "agreement": {"margin": 0.03, "all methods but CCSD(T) on a cluster and RPBE and ωB97M-V on a cluster": {"on_each_member's_sign": {"agree": 3, "disagree": 0}, "on_each_pair's_order": {"agree": 0, "disagree": 0, "too_close_to_tell": 3}}, "all methods": {"on_each_member's_sign": {"agree": 3, "disagree": 0}, "on_each_pair's_order": {"agree": 0, "disagree": 1, "too_close_to_tell": 2}}, "HSE06-D3(BJ) against r²SCAN+rVV10": {"on_each_member's_sign": {"agree": 3, "disagree": 0}, "on_each_pair's_order": {"agree": 0, "disagree": 0, "too_close_to_tell": 3}, "mean_difference": 0.11, "mean_absolute_difference_as_percent_of_the_mean_size": 6.4, "mean_absolute_difference_in_changes_between_members_as_percent_of_their_mean_size": null}, "rev-vdW-DF2 against r²SCAN+rVV10": {"on_each_member's_sign": {"agree": 3, "disagree": 0}, "on_each_pair's_order": {"agree": 0, "disagree": 0, "too_close_to_tell": 3}, "mean_difference": -0.05, "mean_absolute_difference_as_percent_of_the_mean_size": 2.9, "mean_absolute_difference_in_changes_between_members_as_percent_of_their_mean_size": null}, "CCSD(T) on a cluster against r²SCAN+rVV10": {"on_each_member's_sign": {"agree": 3, "disagree": 0}, "on_each_pair's_order": {"agree": 0, "disagree": 0, "too_close_to_tell": 3}, "mean_difference": 0.22, "mean_absolute_difference_as_percent_of_the_mean_size": 12.8, "mean_absolute_difference_in_changes_between_members_as_percent_of_their_mean_size": null}, "RPBE against r²SCAN+rVV10": {"on_each_member's_sign": {"agree": 3, "disagree": 0}, "on_each_pair's_order": {"agree": 0, "disagree": 0, "too_close_to_tell": 3}, "mean_difference": 0.303, "mean_absolute_difference_as_percent_of_the_mean_size": 17.6, "mean_absolute_difference_in_changes_between_members_as_percent_of_their_mean_size": null}, "ωB97M-V on a cluster against r²SCAN+rVV10": {"on_each_member's_sign": {"agree": 3, "disagree": 0}, "on_each_pair's_order": {"agree": 0, "disagree": 0, "too_close_to_tell": 3}, "mean_difference": 0.123, "mean_absolute_difference_as_percent_of_the_mean_size": 7.2, "mean_absolute_difference_in_changes_between_members_as_percent_of_their_mean_size": null}}}, {"quantity": "the saddle's energy from the gas, in eV", "methods_and_checks": ["Plane-wave PAW DFT on slabs in VASP 6.6.1, with no zero-point terms. A learned potential proposed the structures, r²SCAN+rVV10 converged them, and any other method is a single point on those. Where 17 saddles from the same search were set against experiments, mostly for small molecules on silicon and metals, r²SCAN+rVV10's energy from the gas was off by 0.38 eV on average (70% of their mean size), and too low in 16. Against seven measured activation energies of eliminations from silanes, halodisilanes and germanes in the gas, r²SCAN+rVV10 with zero-point terms was off by 0.18 eV on average (8%), and missed our mark on the changes between like reactions (0.28 eV off, or about 100% of their mean size). On those molecules ωB97M-V (7%) and CCSD(T) (5%) met our marks. The highest step of one atom's removal didn't predict the measured activation energies of eight whole etches of Si and SiO₂, and missed our mark. Three of those, all by halogens or their atoms, had a stage for which no path to a stable product was found, and the other five were off by 0.8 eV on average (about 80%). These checks, and any counts of repeated searches, are from calculations in our DFT code, another code. The quickest 26 of 28 steps that were searched afresh in both codes had the same sort of outcome, though in one a search found only a part of the path. Their r²SCAN+rVV10 barriers and other energies differed by a mean 0.018 eV (under 2%), and by at most 0.05 eV but for two reaction energies (0.13 and 0.28 eV), whose searches probably found different products. The other 2 weren't compared. RPBE has no dispersion term, so can put a state that dispersion binds, as it does a large adsorbed molecule, far too high. The methods' agreement is therefore also counted without it. A value “on a cluster” is a hybrid's on the slab, corrected to the named method on a cluster that is cut from it, and so isn't independent of that hybrid's."], "members": [{"member": "H₂O", "note": "Its own record lists a doubt.", "r²SCAN+rVV10": 0.39, "CCSD(T) on a cluster": 0.85, "HSE06-D3(BJ)": 0.65, "rev-vdW-DF2": 0.49, "RPBE": 1.66, "ωB97M-V on a cluster": 0.73}, {"member": "a group of the surface", "note": "Its own record lists a doubt.", "r²SCAN+rVV10": 1.14, "CCSD(T) on a cluster": 1.42, "HSE06-D3(BJ)": 1.3, "rev-vdW-DF2": 1.19, "RPBE": 1.77, "ωB97M-V on a cluster": 1.32}, {"member": "none", "note": "Its own record lists a doubt.", "r²SCAN+rVV10": 1.15, "CCSD(T) on a cluster": 1.45, "HSE06-D3(BJ)": 1.29, "rev-vdW-DF2": 1.12, "RPBE": 1.67, "ωB97M-V on a cluster": 1.33}], "agreement": {"margin": 0.03, "all methods but CCSD(T) on a cluster and RPBE and ωB97M-V on a cluster": {"on_each_member's_sign": {"agree": 3, "disagree": 0}, "on_each_pair's_order": {"agree": 2, "disagree": 0, "too_close_to_tell": 1}}, "all methods": {"on_each_member's_sign": {"agree": 3, "disagree": 0}, "on_each_pair's_order": {"agree": 1, "disagree": 0, "too_close_to_tell": 2}}, "HSE06-D3(BJ) against r²SCAN+rVV10": {"on_each_member's_sign": {"agree": 3, "disagree": 0}, "on_each_pair's_order": {"agree": 2, "disagree": 0, "too_close_to_tell": 1}, "mean_difference": 0.187, "mean_absolute_difference_as_percent_of_the_mean_size": 20.9, "mean_absolute_difference_in_changes_between_members_as_percent_of_their_mean_size": 15.8}, "rev-vdW-DF2 against r²SCAN+rVV10": {"on_each_member's_sign": {"agree": 3, "disagree": 0}, "on_each_pair's_order": {"agree": 2, "disagree": 0, "too_close_to_tell": 1}, "mean_difference": 0.04, "mean_absolute_difference_as_percent_of_the_mean_size": 6.7, "mean_absolute_difference_in_changes_between_members_as_percent_of_their_mean_size": 17.1}, "CCSD(T) on a cluster against r²SCAN+rVV10": {"on_each_member's_sign": {"agree": 3, "disagree": 0}, "on_each_pair's_order": {"agree": 2, "disagree": 0, "too_close_to_tell": 1}, "mean_difference": 0.347, "mean_absolute_difference_as_percent_of_the_mean_size": 38.8, "mean_absolute_difference_in_changes_between_members_as_percent_of_their_mean_size": 23.7}, "RPBE against r²SCAN+rVV10": {"on_each_member's_sign": {"agree": 3, "disagree": 0}, "on_each_pair's_order": {"agree": 1, "disagree": 0, "too_close_to_tell": 2}, "mean_difference": 0.807, "mean_absolute_difference_as_percent_of_the_mean_size": 90.3, "mean_absolute_difference_in_changes_between_members_as_percent_of_their_mean_size": 98.7}, "ωB97M-V on a cluster against r²SCAN+rVV10": {"on_each_member's_sign": {"agree": 3, "disagree": 0}, "on_each_pair's_order": {"agree": 2, "disagree": 0, "too_close_to_tell": 1}, "mean_difference": 0.233, "mean_absolute_difference_as_percent_of_the_mean_size": 26.1, "mean_absolute_difference_in_changes_between_members_as_percent_of_their_mean_size": 21.1}}}, {"quantity": "the adsorption energy, in eV", "methods_and_checks": ["Plane-wave PAW DFT on slabs in VASP 6.6.1, with no zero-point terms. A learned potential proposed the structures, r²SCAN+rVV10 converged them, and any other method is a single point on those. Where 17 saddles from the same search were set against experiments, mostly for small molecules on silicon and metals, r²SCAN+rVV10's energy from the gas was off by 0.38 eV on average (70% of their mean size), and too low in 16. Against seven measured activation energies of eliminations from silanes, halodisilanes and germanes in the gas, r²SCAN+rVV10 with zero-point terms was off by 0.18 eV on average (8%), and missed our mark on the changes between like reactions (0.28 eV off, or about 100% of their mean size). On those molecules ωB97M-V (7%) and CCSD(T) (5%) met our marks. The highest step of one atom's removal didn't predict the measured activation energies of eight whole etches of Si and SiO₂, and missed our mark. Three of those, all by halogens or their atoms, had a stage for which no path to a stable product was found, and the other five were off by 0.8 eV on average (about 80%). These checks, and any counts of repeated searches, are from calculations in our DFT code, another code. The quickest 26 of 28 steps that were searched afresh in both codes had the same sort of outcome, though in one a search found only a part of the path. Their r²SCAN+rVV10 barriers and other energies differed by a mean 0.018 eV (under 2%), and by at most 0.05 eV but for two reaction energies (0.13 and 0.28 eV), whose searches probably found different products. The other 2 weren't compared. RPBE has no dispersion term, so can put a state that dispersion binds, as it does a large adsorbed molecule, far too high. The methods' agreement is therefore also counted without it. A value “on a cluster” is a hybrid's on the slab, corrected to the named method on a cluster that is cut from it, and so isn't independent of that hybrid's."], "members": [{"member": "H₂O", "note": "Its own record lists a doubt.", "r²SCAN+rVV10": -1.24, "CCSD(T) on a cluster": -1.09, "HSE06-D3(BJ)": -1.16, "rev-vdW-DF2": -1.09, "RPBE": -0.45, "ωB97M-V on a cluster": -1.11}, {"member": "a group of the surface", "note": "Its own record lists a doubt.", "r²SCAN+rVV10": -0.58, "CCSD(T) on a cluster": -0.51, "HSE06-D3(BJ)": -0.54, "rev-vdW-DF2": -0.51, "RPBE": -0.25, "ωB97M-V on a cluster": -0.52}, {"member": "none", "note": "Its own record lists a doubt.", "r²SCAN+rVV10": -0.58, "CCSD(T) on a cluster": -0.51, "HSE06-D3(BJ)": -0.55, "rev-vdW-DF2": -0.51, "RPBE": -0.25, "ωB97M-V on a cluster": -0.52}], "agreement": {"margin": 0.03, "all methods but CCSD(T) on a cluster and RPBE and ωB97M-V on a cluster": {"on_each_member's_sign": {"agree": 3, "disagree": 0}, "on_each_pair's_order": {"agree": 2, "disagree": 0, "too_close_to_tell": 1}}, "all methods": {"on_each_member's_sign": {"agree": 3, "disagree": 0}, "on_each_pair's_order": {"agree": 2, "disagree": 0, "too_close_to_tell": 1}}, "HSE06-D3(BJ) against r²SCAN+rVV10": {"on_each_member's_sign": {"agree": 3, "disagree": 0}, "on_each_pair's_order": {"agree": 2, "disagree": 0, "too_close_to_tell": 1}, "mean_difference": 0.05, "mean_absolute_difference_as_percent_of_the_mean_size": 6.2, "mean_absolute_difference_in_changes_between_members_as_percent_of_their_mean_size": 7.6}, "rev-vdW-DF2 against r²SCAN+rVV10": {"on_each_member's_sign": {"agree": 3, "disagree": 0}, "on_each_pair's_order": {"agree": 2, "disagree": 0, "too_close_to_tell": 1}, "mean_difference": 0.0967, "mean_absolute_difference_as_percent_of_the_mean_size": 12.1, "mean_absolute_difference_in_changes_between_members_as_percent_of_their_mean_size": 12.1}, "CCSD(T) on a cluster against r²SCAN+rVV10": {"on_each_member's_sign": {"agree": 3, "disagree": 0}, "on_each_pair's_order": {"agree": 2, "disagree": 0, "too_close_to_tell": 1}, "mean_difference": 0.0967, "mean_absolute_difference_as_percent_of_the_mean_size": 12.1, "mean_absolute_difference_in_changes_between_members_as_percent_of_their_mean_size": 12.1}, "RPBE against r²SCAN+rVV10": {"on_each_member's_sign": {"agree": 3, "disagree": 0}, "on_each_pair's_order": {"agree": 2, "disagree": 0, "too_close_to_tell": 1}, "mean_difference": 0.483, "mean_absolute_difference_as_percent_of_the_mean_size": 60.4, "mean_absolute_difference_in_changes_between_members_as_percent_of_their_mean_size": 69.7}, "ωB97M-V on a cluster against r²SCAN+rVV10": {"on_each_member's_sign": {"agree": 3, "disagree": 0}, "on_each_pair's_order": {"agree": 2, "disagree": 0, "too_close_to_tell": 1}, "mean_difference": 0.0833, "mean_absolute_difference_as_percent_of_the_mean_size": 10.4, "mean_absolute_difference_in_changes_between_members_as_percent_of_their_mean_size": 10.6}}}, {"quantity": "the reaction energy, in eV", "methods_and_checks": ["Plane-wave PAW DFT on slabs in VASP 6.6.1, with no zero-point terms. A learned potential proposed the structures, r²SCAN+rVV10 converged them, and any other method is a single point on those. Where 17 saddles from the same search were set against experiments, mostly for small molecules on silicon and metals, r²SCAN+rVV10's energy from the gas was off by 0.38 eV on average (70% of their mean size), and too low in 16. Against seven measured activation energies of eliminations from silanes, halodisilanes and germanes in the gas, r²SCAN+rVV10 with zero-point terms was off by 0.18 eV on average (8%), and missed our mark on the changes between like reactions (0.28 eV off, or about 100% of their mean size). On those molecules ωB97M-V (7%) and CCSD(T) (5%) met our marks. The highest step of one atom's removal didn't predict the measured activation energies of eight whole etches of Si and SiO₂, and missed our mark. Three of those, all by halogens or their atoms, had a stage for which no path to a stable product was found, and the other five were off by 0.8 eV on average (about 80%). These checks, and any counts of repeated searches, are from calculations in our DFT code, another code. The quickest 26 of 28 steps that were searched afresh in both codes had the same sort of outcome, though in one a search found only a part of the path. Their r²SCAN+rVV10 barriers and other energies differed by a mean 0.018 eV (under 2%), and by at most 0.05 eV but for two reaction energies (0.13 and 0.28 eV), whose searches probably found different products. The other 2 weren't compared. RPBE has no dispersion term, so can put a state that dispersion binds, as it does a large adsorbed molecule, far too high. The methods' agreement is therefore also counted without it. A value “on a cluster” is a hybrid's on the slab, corrected to the named method on a cluster that is cut from it, and so isn't independent of that hybrid's. A relay comes back unchanged, so it can't change this energy. Any differences here only show which forms of the surface and the product each case's search found."], "members": [{"member": "H₂O", "note": "Its own record lists a doubt. It's to the lowest product found, which is at another bond or site than the path. The path's own is +0.47 eV in r²SCAN+rVV10.", "r²SCAN+rVV10": -0.14, "HSE06-D3(BJ)": -0.02, "rev-vdW-DF2": -0.05, "RPBE": 0.39}, {"member": "a group of the surface", "note": "Its own record lists a doubt. It's to the lowest product found. The path's own is -0.07 eV in r²SCAN+rVV10.", "r²SCAN+rVV10": -0.14, "HSE06-D3(BJ)": -0.02, "rev-vdW-DF2": -0.05, "RPBE": 0.39}, {"member": "none", "note": "Its own record lists a doubt.", "r²SCAN+rVV10": -0.13, "CCSD(T) on a cluster": 0.05, "HSE06-D3(BJ)": -0.01, "rev-vdW-DF2": -0.05, "RPBE": 0.41, "ωB97M-V on a cluster": -0.02}], "agreement": {"margin": 0.03, "all methods but RPBE and CCSD(T) on a cluster and ωB97M-V on a cluster": {"on_each_member's_sign": {"agree": 0, "disagree": 0, "too_close_to_tell": 3}, "on_each_pair's_order": {"agree": 0, "disagree": 0, "too_close_to_tell": 3}}, "all methods": {"on_each_member's_sign": {"agree": 0, "disagree": 3}, "on_each_pair's_order": {"agree": 0, "disagree": 0, "too_close_to_tell": 3}}, "HSE06-D3(BJ) against r²SCAN+rVV10": {"on_each_member's_sign": {"agree": 0, "disagree": 0, "too_close_to_tell": 3}, "on_each_pair's_order": {"agree": 0, "disagree": 0, "too_close_to_tell": 3}, "mean_difference": 0.12, "mean_absolute_difference_as_percent_of_the_mean_size": 87.8, "mean_absolute_difference_in_changes_between_members_as_percent_of_their_mean_size": null}, "rev-vdW-DF2 against r²SCAN+rVV10": {"on_each_member's_sign": {"agree": 3, "disagree": 0}, "on_each_pair's_order": {"agree": 0, "disagree": 0, "too_close_to_tell": 3}, "mean_difference": 0.0867, "mean_absolute_difference_as_percent_of_the_mean_size": 63.4, "mean_absolute_difference_in_changes_between_members_as_percent_of_their_mean_size": null}, "RPBE against r²SCAN+rVV10": {"on_each_member's_sign": {"agree": 0, "disagree": 3}, "on_each_pair's_order": {"agree": 0, "disagree": 0, "too_close_to_tell": 3}, "mean_difference": 0.533, "mean_absolute_difference_as_percent_of_the_mean_size": 390.2, "mean_absolute_difference_in_changes_between_members_as_percent_of_their_mean_size": null}}}]}